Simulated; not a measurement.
{"formula": "MgTe", "space_group": "P4/nmm", "property": "electric field gradients and quadrupole couplings", "method": {"name": "r²SCAN+rVV10", "program": "our DFT code", "known_error": "In our tests on 74 crystals, 83 quadrupole couplings of various elements lay typically 10% from the measured ones, and within 25% four times in five, though small ones can be far off."}, "notes": ["The gradients are for atoms at rest. Vzz is the tensor's principal value of largest size. A coupling is the size of eQVzz/h, for the isotope's tabulated quadrupole moment Q (Stone, IAEA, INDC(NDS)-0833, 2021).", "Spin–orbit coupling is left out, which can move the gradients at and beside Te. In our tests it moved some heavy elements' by next to nothing, and Bi's in Bi₂Se₃ by over half.", "The remaining notes are on the crystal's structure and ground state.", "The gap in r²SCAN+rVV10 is typically 20 to 30% too narrow, by our tests.", "With spin–orbit coupling a gap in r²SCAN+rVV10 is usually too narrow, so it needn't be nearer the real one than the gap without."], "caution": "The crystal's structure or ground state is in some doubt; see the notes after the results.", "structure": {"origin_choice": 2, "cell": {"a": 4.774, "c": 5.514}, "sites": [["Mg", "2a", 0.75, 0.25, 0], ["Te", "2c", 0.25, 0.25, 0.2755]], "relaxed_in": "r²SCAN+rVV10", "starting_structure": "a calculated one from the Alexandria database"}, "values": {"sites": {"Mg": {"Vzz_1e21_V_per_m2": 0.79, "asymmetry": 0.0, "Vzz_axis": "along c", "isotope": "25Mg", "quadrupole_coupling_size_MHz": 3.8, "highest_NQR_line_MHz": 1.14}, "Te": {"Vzz_1e21_V_per_m2": -4.89, "asymmetry": 0.0}}}, "ground_state": {"method": "r²SCAN+rVV10", "program": "our DFT code", "energy_above_hull_meV_per_atom": 96, "magnetic_order": "none"}, "repeats": [{"of": "a calculation of field gradients", "report": ["Electric field gradients at Mg, by VASP in r²SCAN+rVV10, for the crystal at rest. Vzz is the tensor's principal value of largest size, in 10²¹ V/m², and η its asymmetry. C_Q is the size of eQVzz/h, for ²⁵Mg, which has spin 5/2 and Q = +199 mb. Every atom is held where it was in our DFT code's calculation of the field gradients.", "Mg: Vzz = +0.92 along c and η = 0, so ²⁵Mg has C_Q = 4.42 MHz and its highest NQR line at 1.33 MHz.", "Vzz at other sites: Te −4.33.", "Spin–orbit coupling is left out, which can move the gradients at and beside Te.", "In our tests in r²SCAN, gradients of under 10²¹ V/m² differed between the two codes by 0.09 × 10²¹ or more at one site in ten.", "The number of sites follows from the structure, which the repeat holds, so it isn't checked."]}], "notes_on_the_results": {"notes": ["The remaining notes are on the crystal's structure and ground state.", "The crystal lies 96 meV per atom above another structure of this formula, a measured one (COD 1538744) in space group P6_3mc."]}, "run_times": {"this_property": ["Our DFT code, r²SCAN+rVV10 single point with electric field gradients (4 atoms, 288 k-points): 8 s on 4 vCPUs (Intel Xeon)."]}}